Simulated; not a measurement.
{"formula": "SrCaSi", "space_group": "Pnma", "property": "point defect", "of": {"defect": "La on Sr's site"}, "method": {"name": "HSE06 supercell at one k-point, with the atoms held where r²SCAN left them after a search in PBEsol, and corrected for its size", "program": "VASP 6.6.1, with our DFT code for the band gap and the permittivities, and pydefect 0.10.1 for the correction", "known_error": "Twenty donors' levels were 0.13 eV from measured ones on average, but the eight deeper than 0.1 eV were 0.3 off and the worst 1.2."}, "notes": ["Charges from +1 to −1 were calculated, in a supercell of 48 atoms whose images lie 12.2 Å apart. There, at one mean-value k-point, away from Γ, VASP relaxed eleven defect structures with PBEsol, and then, with r²SCAN, the best at each charge that the defect held. A relaxation stops, often at its first step in the second functional, once it is predicted to gain under 4 meV more in the first or 8 meV in the second, and that gain is counted. One that runs out of steps may have up to 50 meV left. The size correction (after Kumagai and Oba) uses a static permittivity of 23 to 26 by axis.", "VASP then ran HSE06 on four of the defect's structures and on the perfect cell, with the atoms held. Those are the states that were stable in r²SCAN or might become so, with any other spin that lay lowest in PBEsol but that neither of the two could hold, and the hybrid hasn't tested any other charge. The valence-band top is the perfect cell's highest level, moved by r²SCAN's step from its k-point to the true top, and the gap of 0.9 eV is HSE06's by our DFT code.", "Where La has a partly filled d or f shell, its levels are less sure, since its structures and spins come from semilocal functionals, and a hybrid too can misplace such a shell.", "Only the nearest neighbours are listed, so longer bonds may be left out.", "A shallow level's depth isn't the hybrid's own, since the model takes its mass and permittivity from the study in r²SCAN."], "values": {"host_band_gap_eV": 0.86, "stable_charges": [1, 0], "transition_levels": [{"charges": "+1/0", "above_valence_band_eV": 0.86, "below_conduction_band_eV": 0.0, "kind": "shallow donor"}]}, "structure": {"cell": {"a": 8.098, "b": 4.933, "c": 9.097}, "sites": [["Sr", "4c", 0.0222, 0.25, 0.1794], ["Ca", "4c", 0.1475, 0.25, 0.5744], ["Si", "4c", 0.2681, 0.25, 0.895]], "relaxed_in": "r²SCAN", "starting_structure": "a measured one from the Crystallography Open Database"}, "ground_state": {"method": "r²SCAN", "program": "our DFT code", "energy_above_hull_meV_per_atom": 0, "magnetic_order": "none"}, "notes_on_the_results": {"notes": ["As the Fermi level rises through the gap, the defect's charge goes from +1 to 0. (+1/0) is shallow: no deeper state of its electron was found, and a hydrogen-like model with a calculated band mass of 0.28 free-electron masses binds it by under 0.01 eV. No negative state was found to be stable in the gap (though the crossing (+1/−1) lies only 0.22 eV inside the conduction band).", "Counting from the valence-band top, the study from r²SCAN's energies, in the same gap, has (+1/0) shallow, under 0.01 eV from the conduction-band bottom by a hydrogen-like model.", "At a charge of +1, it has 5 Si at 3.07 to 3.51 Å and 6 Ca at 3.65 to 3.81 Å, where Sr had 5 Si at 3.26 to 3.58 Å and 6 Ca at 3.60 to 3.81 Å.", "The remaining notes are on the crystal's structure and ground state.", "At its size, the gap in r²SCAN is typically 20 to 40% too narrow, by our tests, and can be under half the real one."]}, "run_times": {"this_property": ["Our DFT code, r²SCAN single point (12 atoms, 45 k-points): 8 s on 4 vCPUs (AMD EPYC).", "Our DFT code, HSE06 single point with band energies (12 atoms, 54 k-points, bands at 3 k-points): 2.5 min on 16 vCPUs (AMD EPYC).", "Our DFT code, r²SCAN single point with band energies (12 atoms, 54 k-points, bands at 4 k-points): 9 s on 4 vCPUs (AMD EPYC).", "Our DFT code, r²SCAN DFPT Γ-point phonons, permittivity and Born charges with their ground state (12 atoms, 108 k-points, 500-point k-mesh for the density and further k-points of its own for the field's response): 2.3 min on 16 vCPUs (AMD EPYC).", "pydefect, finite-size charge corrections, 13 runs: 2 s each on 4 vCPUs (AMD EPYC), summing to 26 s.", "Its runs, timed or not, include those on the perfect crystal, and the semilocal search for the defect's structures."]}}